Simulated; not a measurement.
{"title": "The residual resistivity of HfN (rock salt) with S on sites of N, 2.9 for each 100 of all its sites, which is 6% of its N sites", "composition, at.%": {"Hf": 50.0, "N": 47.1, "S": 2.9}, "the perfect crystal": "HfN (rock salt), Fm-3m (225)", "series": ["The residual resistivity of HfN (rock salt) with S on sites of N", "The residual resistivity of HfN (rock salt) with defects, about 3 for each 100 of all the crystal's sites", "The residual resistivity of nitrides with S on sites of N, about 3 for each 100 of all the crystal's sites"], "method": "The Kubo–Greenwood formula, summed by our own script on the levels and velocities of plane-wave PAW DFT in VASP 6.6.1, in r²SCAN, PBEsol and LDA, all on structures that PBEsol relaxed at 520 eV on 2×2×2 k-points. Each method has one self-consistent run on each cell, on 8 other inequivalent k-points, at 400 eV, with a Gaussian smearing of 0.1 eV and the PBE PAW datasets N, S and Hf_pv. The runs have no spin, and no moments were tried. A periodic cell conducts perfectly by itself, so each one's conductivity, as a mean over directions, was summed with an added scattering rate η of 0.1 to 0.5 eV (a Lorentzian's half width), and fitted to 1/(ρ + aη) + cη. The result is the cells' mean ρ, and the extrapolation is our own. The atoms are at rest, so it leaves out phonons, as well as grain boundaries, surfaces, spin–orbit coupling and localisation beyond the cell.", "structures found by": "Three supercells of different shapes each had 104 Hf and 104 N sites. In each, 6 random N atoms were replaced by S. Each cell was shaken and relaxed on the learned potential PET-MAD, and PBEsol then relaxed its atoms and its cell. The disorder is frozen in, and wasn't annealed. We didn't calculate whether the crystal would hold so much, or would hold it in this form, so a real film may instead have other defects, clusters or a second phase.", "our tests": "We compared about 680 of our results with about 3 defects for each 100 sites, in PBEsol, with the dilute limit by another method and program, which they needn't match exactly. In hosts with ample carriers, about 530 defects with no spin gave a median of 0.99 times that limit, with four fifths between 0.78 and 1.22 times, and all between 0.3 and 2.5. Another 70 weak scatterers, whose limit is under 5 µΩ·cm, gave 0.8 to 2.3 times, and 34 that were run with spin 0.2 to 1.9. In semimetals and other hosts with few carriers, 46 gave 0.1 to 3.3 times. That leaves out the cases that we call unresolved and ten whose guests lay in another place, and no larger amount was compared. The functionals share these errors, so their spread is no bound on them.", "lab check": "This method narrowly passed its lab check on crystals. r²SCAN (or PBEsol, for three with moments) was off by a factor of 1.32 on average, where our limit for passing is 1.35, against the measured residual resistivities of 21 crystals with 2 to 26% of vacancies or solutes. It gave 0.6 to 1.3 times the measured value, but 3.5 times for one nitride whose perfect crystal is unstable. It put in the right order all ten pairs that differ only in amount, and whose measured values differ by over 20%. None had interstitials or exchanged atoms, and none was of NiAl, TiN, Ru, Mo, Rh or Ir.", "results": {"r²SCAN": {"the residual resistivity, in µΩ·cm": 9.4, "the same from each cell alone, µΩ·cm": [10.1, 10.1, 7.9], "the same from η of 0.2 to 0.6 eV, µΩ·cm": 10.6, "the same for the perfect crystal, which should give zero, µΩ·cm": 0.1, "states at the Fermi level, per eV and atom": 0.29, "the perfect crystal's states there": 0.28}, "PBEsol": {"the residual resistivity, in µΩ·cm": 8.8, "the same from each cell alone, µΩ·cm": [9.5, 9.7, 7.1], "the same from η of 0.2 to 0.6 eV, µΩ·cm": 10.0, "the same for the perfect crystal, which should give zero, µΩ·cm": 0.1, "states at the Fermi level, per eV and atom": 0.3, "the perfect crystal's states there": 0.29}, "LDA": {"the residual resistivity, in µΩ·cm": 8.8, "the same from each cell alone, µΩ·cm": [9.6, 9.6, 7.3], "the same from η of 0.2 to 0.6 eV, µΩ·cm": 10.1, "the same for the perfect crystal, which should give zero, µΩ·cm": 0.1, "states at the Fermi level, per eV and atom": 0.3, "the perfect crystal's states there": 0.29}}, "the methods' range, as % of their mean": 7, "the resistivity over the number of defects for each 100 of all the sites, µΩ·cm": {"r²SCAN": 3.3, "PBEsol": 3.1, "LDA": 3.1}, "each element's rough share of the states at the Fermi level within the atoms' spheres, in r²SCAN, %": {"Hf": 83, "N": 16, "S": 1}, "the relaxed cells, in PBEsol": {"density, g/cm³": 13.8, "the perfect crystal's density, g/cm³": 14.1, "swelling over the perfect crystal with as many sites, % by volume (unsure by 0.5 points or more)": 2.6, "the largest principal strain of any cell against the perfect crystal, at equal volumes, % (unsure by up to 2 points)": 0.3, "rms move of the atoms from their sites, Å": 0.08, "shortest and typical distance from an atom of the first element to the nearest of the second, Å": {"S–S": [3.01, 4.87], "S–N": [3.09, 3.16], "S–Hf": [2.36, 2.43], "N–N": [3.05, 3.15], "N–Hf": [2.11, 2.25], "Hf–Hf": [2.91, 3.09]}}, "the first cell": {"vectors, Å": [[6.796, -9.055, 6.799], [-11.316, -6.782, 0.003], [4.534, -6.791, -11.335]], "atoms, Å": [["N", -2.35, -18.12, -4.53], ["N", -2.24, -9.04, -9.07], ["N", 6.82, -15.85, -2.27], ["N", 9.06, -13.6, -2.33], ["N", -0.01, -18.13, -2.25], ["N", 2.35, -11.31, -6.81], ["N", 4.53, -9.06, -6.81], ["N", -4.53, -13.6, -6.8], ["N", 2.29, -13.48, -4.61], ["N", 4.55, -11.31, -4.54], ["N", -4.58, -15.85, -4.53], ["N", 2.3, -15.84, -2.26], ["N", 4.56, -13.56, -2.28], ["N", 6.78, -11.32, -2.26], ["N", -2.26, -15.85, -2.26], ["N", -4.53, -9.12, -6.72], ["N", 4.56, -15.79, 0.01], ["N", 6.86, -13.58, -0.01], ["N", -2.26, -18.09, 0.0], ["N", 0.03, -9.04, -6.8], ["N", 2.27, -6.8, -6.82], ["N", -6.84, -11.33, -6.81], ["N", -2.26, -13.58, -4.53], ["N", 0.01, -11.25, -4.53], ["N", 2.27, -9.1, -4.55], ["N", 4.54, -6.8, -4.61], ["N", -4.46, -11.32, -4.52], ["N", 0.01, -13.57, -2.27], ["N", 2.27, -11.3, -2.27], ["N", 4.52, -9.06, -2.28], ["N", -4.52, -13.57, -2.28], ["N", -0.01, -15.84, 0.08], ["N", 4.55, -11.37, 0.0], ["N", -4.52, -15.84, 0.01], ["N", -4.53, -6.79, -4.5], ["N", 4.47, -13.58, 2.29], ["N", 6.78, -11.3, 2.27], ["N", -2.27, -15.77, 2.27], ["N", -2.26, -9.03, -4.52], ["N", -0.02, -6.79, -4.53], ["N", -6.77, -9.03, -4.52], ["N", -2.26, -11.31, -2.2], ["N", 0.0, -9.04, -2.26], ["N", 2.25, -6.78, -2.27], ["N", -6.78, -11.3, -2.26], ["N", -2.27, -13.57, 0.0], ["N", -0.01, -11.29, 0.0], ["N", 2.24, -8.99, 0.0], ["N", -4.52, -11.29, 0.0], ["N", 0.0, -13.56, 2.28], ["N", 2.26, -11.3, 2.27], ["N", 4.53, -9.06, 2.28], ["N", -4.53, -13.57, 2.27], ["N", -6.8, -6.77, -2.26], ["N", 2.26, -13.57, 4.6], ["N", 4.54, -11.32, 4.54], ["N", -4.52, -15.86, 4.53], ["N", -4.53, -9.04, -2.26], ["N", -2.27, -6.78, -2.26], ["N", -0.01, -4.52, -2.25], ["N", -9.05, -9.04, -2.25], ["N", -2.27, -9.03, -0.01], ["N", -0.08, -6.79, 0.0], ["N", 2.25, -4.52, 0.07], ["N", -6.79, -8.98, 0.0], ["N", -2.26, -11.31, 2.2], ["N", 0.01, -9.04, 2.25], ["N", 2.25, -6.79, 2.29], ["N", -6.79, -11.31, 2.27], ["N", -2.27, -13.57, 4.53], ["N", 0.01, -11.3, 4.52], ["N", 2.28, -9.06, 4.53], ["N", 4.53, -6.81, 4.59], ["N", 0.0, -18.13, -6.82], ["N", -6.78, -4.53, -0.06], ["N", 6.88, -18.1, -4.53], ["N", 9.07, -15.88, -4.54], ["N", 0.0, -20.47, -4.54], ["N", -4.52, -6.78, 0.0], ["N", -2.26, -4.53, 0.0], ["N", 0.0, -2.27, 0.0], ["N", -9.05, -6.84, 0.01], ["N", -4.52, -9.04, 2.19], ["N", -2.27, -6.78, 2.26], ["N", 0.01, -4.53, 2.27], ["N", -4.52, -15.85, -9.06], ["N", 2.3, -15.82, -6.84], ["N", 4.55, -13.57, -6.81], ["N", 6.79, -11.33, -6.8], ["N", -2.25, -15.92, -6.8], ["N", 4.65, -15.83, -4.54], ["N", 6.81, -13.59, -4.54], ["N", -2.26, -13.58, -9.08], ["N", 0.02, -11.31, -9.08], ["N", 2.29, -9.06, -9.07], ["N", 4.55, -6.82, -9.07], ["N", -4.53, -11.33, -9.08], ["N", 0.03, -13.58, -6.82], ["S", 0.04, -15.88, -4.53], ["S", -2.23, -11.33, -6.8], ["S", 2.27, -13.57, 0.0], ["S", 2.27, -4.51, -4.53], ["S", 4.51, -6.78, -0.01], ["S", 2.25, -18.08, -4.54], ["Hf", 6.8, -13.59, -6.8], ["Hf", 2.27, -20.53, -4.54], ["Hf", 4.71, -18.1, -4.54], ["Hf", 6.83, -15.84, -4.54], ["Hf", 9.05, -13.62, -4.54], ["Hf", 0.0, -13.56, -9.07], ["Hf", 2.29, -11.31, -9.08], ["Hf", 4.55, -9.07, -9.07], ["Hf", -2.26, -18.11, -6.8], ["Hf", 0.04, -15.86, -6.98], ["Hf", 2.29, -13.58, -6.82], ["Hf", 4.54, -11.31, -6.81], ["Hf", -0.2, -18.32, -4.54], ["Hf", 2.49, -15.64, -4.55], ["Hf", 4.56, -13.57, -4.54], ["Hf", 6.79, -11.34, -4.54], ["Hf", 0.02, -20.39, -2.28], ["Hf", 2.27, -18.11, -2.09], ["Hf", 4.54, -15.84, -2.27], ["Hf", 6.8, -13.58, -2.28], ["Hf", -4.51, -13.59, -9.06], ["Hf", -2.26, -11.3, -9.23], ["Hf", 0.02, -9.06, -9.06], ["Hf", 2.28, -6.81, -9.08], ["Hf", -4.53, -15.86, -6.81], ["Hf", -2.24, -13.77, -6.8], ["Hf", 0.2, -11.31, -6.83], ["Hf", 2.28, -9.04, -6.83], ["Hf", 4.52, -6.81, -6.81], ["Hf", -2.42, -15.85, -4.52], ["Hf", -0.01, -13.41, -4.55], ["Hf", 2.28, -11.3, -4.54], ["Hf", 4.54, -9.06, -4.54], ["Hf", -2.27, -18.1, -2.26], ["Hf", 0.04, -15.85, -2.09], ["Hf", 2.28, -13.58, -2.44], ["Hf", 4.53, -11.31, -2.27], ["Hf", -0.01, -18.12, 0.02], ["Hf", 2.27, -16.0, 0.02], ["Hf", 4.7, -13.57, -0.01], ["Hf", 6.82, -11.32, 0.01], ["Hf", -4.67, -11.33, -6.81], ["Hf", -2.23, -8.9, -6.79], ["Hf", 0.03, -6.78, -6.8], ["Hf", 2.27, -4.54, -6.97], ["Hf", -4.5, -13.58, -4.54], ["Hf", -2.27, -11.3, -4.35], ["Hf", -0.01, -9.05, -4.53], ["Hf", 2.25, -6.94, -4.54], ["Hf", -4.54, -15.84, -2.25], ["Hf", -2.25, -13.59, -2.28], ["Hf", 0.03, -11.3, -2.25], ["Hf", 2.27, -9.03, -2.26], ["Hf", 4.52, -6.79, -2.45], ["Hf", -2.27, -15.85, 0.0], ["Hf", -0.16, -13.56, 0.01], ["Hf", 2.26, -11.14, 0.0], ["Hf", 4.54, -9.21, 0.0], ["Hf", -2.26, -17.93, 2.29], ["Hf", 0.02, -15.82, 2.28], ["Hf", 2.27, -13.57, 2.44], ["Hf", 4.52, -11.31, 2.27], ["Hf", -6.62, -11.31, -4.51], ["Hf", -4.51, -9.05, -4.51], ["Hf", -2.27, -6.78, -4.52], ["Hf", -0.16, -4.52, -4.51], ["Hf", -4.53, -11.31, -2.24], ["Hf", -2.26, -9.03, -2.26], ["Hf", -0.01, -6.77, -2.28], ["Hf", 2.27, -4.52, -2.09], ["Hf", -4.37, -13.57, 0.0], ["Hf", -2.27, -11.28, 0.0], ["Hf", -0.02, -9.05, 0.0], ["Hf", 2.08, -6.8, 0.01], ["Hf", -4.54, -15.83, 2.27], ["Hf", -2.26, -13.58, 2.28], ["Hf", 0.02, -11.31, 2.26], ["Hf", 2.27, -9.04, 2.27], ["Hf", 4.52, -6.8, 2.43], ["Hf", -2.26, -15.85, 4.54], ["Hf", -0.02, -13.55, 4.54], ["Hf", 2.27, -11.31, 4.53], ["Hf", 4.54, -9.08, 4.53], ["Hf", -6.8, -9.04, -2.27], ["Hf", -4.54, -6.78, -2.25], ["Hf", -2.26, -4.52, -2.25], ["Hf", 0.01, -2.28, -2.27], ["Hf", -6.77, -11.13, 0.0], ["Hf", -4.52, -9.03, -0.01], ["Hf", -2.27, -6.78, 0.0], ["Hf", -0.02, -4.52, 0.01], ["Hf", -4.54, -11.32, 2.25], ["Hf", -2.25, -9.04, 2.25], ["Hf", 0.0, -6.78, 2.27], ["Hf", 2.27, -4.54, 2.27], ["Hf", -4.52, -13.59, 4.52], ["Hf", -2.26, -11.29, 4.36], ["Hf", 0.02, -9.05, 4.51], ["Hf", -9.06, -9.04, 0.01], ["Hf", -6.78, -6.79, 0.0], ["Hf", -4.51, -4.52, 0.0], ["Hf", -2.25, -2.27, 0.01], ["Hf", -0.01, -0.02, 0.0], ["Hf", -6.8, -9.05, 2.27]]}, "run_times": ["relaxations with the learned potential PET-MAD, and not DFT, 4 runs (208 atoms): 17 to 36 s each on 4 vCPUs (AMD EPYC, Intel Xeon).", "PBEsol relaxation, in VASP, 4 runs (208 atoms): 1,002 to 3,157 s each on 32 vCPUs (AMD EPYC, Intel Xeon).", "r²SCAN single point with optical matrix elements, in VASP, 6 runs (208 atoms): 1,180 to 3,185 s each on 32 vCPUs (AMD EPYC, Intel Xeon).", "PBEsol single point with optical matrix elements, in VASP, 6 runs (208 atoms): 1,221 to 2,426 s each on 32 vCPUs (AMD EPYC, Intel Xeon).", "LDA single point with optical matrix elements, in VASP, 6 runs (208 atoms): 1,172 to 2,125 s each on 32 vCPUs (AMD EPYC, Intel Xeon)."]}